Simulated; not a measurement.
{"formula": "In7Ga3", "space_group": "P-1", "property": "relaxed structure and formation energy", "method": {"name": "r²SCAN", "program": "dft", "known_error": "On alloys and other crystals with few anions or none in our tests, it missed measured formation enthalpies by 0.05 eV per atom and volumes by 1.5% on average. Its competing phases and elements may have used any of our builds. Put on one zero, their energies agreed within 0.13 meV per atom in nine of ten, but about one magnetic run in fifty ended in another state."}, "notes": ["DFT took every step of the relaxation. No distortion of lower symmetry was looked for, except any that an order of spins or orbitals brings, so the crystal may be unstable against one.", "The hull is built from a list of measured and predicted phases of these elements, in the same method. Most of those were relaxed by a learned potential and then loosely by DFT, which in a few left the potential's cell as it was.", "The states at the Fermi level are averaged over about 0.1 eV.", "A label such as In1 counts that element's sites, in the structure's order.", "The formation energy is relative to tetragonal In and α-Ga."], "caution": "Some of these results are doubtful; see the notes after them.", "values": {"formation_energy_eV_per_atom": 0.037, "energy_above_hull_meV_per_atom": 51, "cohesive_energy_eV_per_atom": 2.49, "band_gap_eV": 0.0, "states_at_fermi_level_per_eV_per_atom": 0.36, "unenhanced_sommerfeld_coefficient_mJ_per_K2_per_mol_of_atoms": 0.86, "density_g_per_cm3": 6.83, "volume_Å3_per_atom": 24.64, "magnetic_order": "none", "dimensions_of_bonding": 3, "is_polar": false, "nearest_neighbours_Å": {"In–Ga": 2.8, "In–In": 2.98}, "neighbours": {"In1": "2 Ga at 2.83 Å and 6 In (2 at 3.05, 2 at 3.26 and 2 at 3.64 Å) [2 more Ga at 3.57 Å]", "In2": "4 Ga (3 at 2.80 to 2.90 and 1 at 3.28 Å) and 4 In (3 at 3.04 to 3.24 and 1 at 3.65 Å)", "In3": "6 In at 2.98 to 3.65 Å and 3 Ga (1 at 2.98, 1 at 2.99 and 1 at 3.16 Å)", "In4": "3 Ga (1 at 2.80, 1 at 2.91 and 1 at 3.05 Å) and 5 In (3 at 3.02 to 3.10 and 2 at 3.64 to 3.69 Å)", "Ga1": "8 In at 2.80 to 3.16 Å", "Ga2": "7 In at 2.80 to 3.28 Å"}, "lowest_mixture_of_other_formulas": [{"formula": "In", "space_group": "Cmce", "share_of_atoms": 0.7, "formation_energy_eV_per_atom": -0.019, "lies_below_the_elements_reference": true, "structure_is_by_analogy": true}, {"formula": "Ga", "share_of_atoms": 0.3}], "energy_above_that_mixture_meV_per_atom": 51}, "structure": {"cell": {"a": 4.536, "b": 8.454, "c": 7.466, "alpha": 120.41, "beta": 91.09, "gamma": 86.28}, "sites": [["In", "1a", 0, 0, 0], ["In", "2i", 0.1575, 0.6049, 0.4187], ["In", "2i", 0.2267, 0.0983, 0.6586], ["In", "2i", 0.4402, 0.6888, 0.944], ["Ga", "1c", 0, 0.5, 0], ["Ga", "2i", 0.372, 0.1964, 0.3408]], "relaxed_in": "r²SCAN", "before_relaxation": {"source": "a calculated one from the Alexandria database", "space_group": "P-1", "cell": {"a": 4.358, "b": 6.933, "c": 9.011, "alpha": 109.5, "beta": 103.43, "gamma": 91.01}, "sites": [["In", "1a", 0, 0, 0], ["In", "2i", 0.2071, 0.6284, 0.4147], ["In", "2i", 0.3989, 0.1942, 0.7955], ["In", "2i", 0.4015, 0.6841, 0.8007], ["Ga", "1c", 0, 0.5, 0], ["Ga", "2i", 0.1951, 0.0955, 0.3896]]}}, "notes_on_the_results": {"notes": ["The crystal's relaxation moved far from the starting structure.", "Started from a learned potential's guess instead, DFT relaxes the crystal into another form, which isn't clearly lower.", "Another structure of this formula, one from Alexandria in space group P-1 too but with its atoms arranged differently, lies 33 meV per atom above the crystal.", "No lower state came from starting with parallel or opposed spins."]}, "run_times": {"relaxation_and_ground_state": ["The learned potential PET-MAD, first guess at the structure, which DFT may not use (10 atoms): 11 s on 4 vCPUs (AMD EPYC).", "r²SCAN single point, 2 runs (10 atoms, 48 k-points, spin-polarised): 21 to 24 s each on 4 vCPUs (AMD EPYC).", "r²SCAN single point, 22 runs: from 6 s (10 atoms, 160 k-points, light settings) to 24 s (20 atoms, 80 k-points, spin-polarised, light settings) on 16 vCPUs (AMD EPYC), summing to 5.1 min.", "r²SCAN relaxation, 8 runs (10 atoms): from 10 s (72 k-points, 5 steps) to 93 s (420 k-points, 19 steps) on 16 vCPUs (AMD EPYC), summing to 5.1 min.", "r²SCAN single point with band energies (10 atoms, 200 k-points, bands at 482 k-points): 18 s on 16 vCPUs (AMD EPYC).", "Together these used 2.9 vCPU-hours."]}}